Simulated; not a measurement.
{"formula": "Ba2CuWO6", "space_group": "I4/mmm", "property": "altermagnetism and spin splitting", "method": {"name": "r²SCAN", "program": "dft", "known_error": "Its classing of a given order agreed with a second analysis for all 137 antiferromagnets in our tests, so it is as sure as the calculated order and structure."}, "notes": ["In the calculated order, spins are opposed in half of the Cu–Cu pairs at 5.54 Å and in half at 5.88 Å. The real crystal's pattern can be another.", "The values leave out spin–orbit coupling.", "The remaining notes are on the crystal's structure and ground state.", "A measured crystal that otherwise matches it is reported with a distortion to a lower symmetry, which the calculated one lacks.", "r²SCAN can choose the wrong magnetic order, or give one to a crystal that really has none."], "caution": "The crystal's structure or ground state is in some doubt; see the notes after the results.", "values": {"is_altermagnet": false, "largest_spin_moment_within_a_sphere_μB": 0.68}, "structure": {"cell": {"a": 5.543, "c": 8.779}, "sites": [["Ba", "4d", 0, 0.5, 0.25], ["Cu", "2a", 0, 0, 0], ["W", "2b", 0, 0, 0.5], ["O", "4e", 0, 0, 0.2821], ["O", "8h", 0.2536, 0.2536, 0]], "relaxed_in": "r²SCAN", "starting_structure": "a calculated one from the Materials Project"}, "ground_state": {"method": "r²SCAN", "program": "dft", "energy_above_hull_meV_per_atom": 12, "magnetic_order": "antiferromagnetic"}, "notes_on_the_results": {"notes": ["It isn't an altermagnet, since a translation takes one spin's atoms to the other's, which makes the two spins' bands the same at every k-point. None of the orders that were searched is one.", "The remaining notes are on the crystal's structure and ground state.", "Without a U, the gap in r²SCAN of a compound with moments on an open d shell can be several times too narrow."]}}